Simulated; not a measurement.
{"formula": "Rh", "space_group": "Fm-3m", "property": "relaxed structure and ground state", "method": {"name": "r²SCAN0", "program": "dft", "in_general": "The crystal is relaxed with density functional theory in a plane-wave PAW code, using r²SCAN0, a hybrid of r²SCAN with a quarter of exact exchange, with spin. DFT starts from a learned potential's guess (PET-MAD or PET-OMat) where that lies near the starting structure, and from the starting structure too where the guess goes far. A few collinear magnetic orders are tried wherever a moment survives, and the relaxation keeps the starting symmetry unless such an order lowers it. All this is at 0 K, for perfectly ordered crystals, without zero-point energy, spin–orbit coupling, a Hubbard U or long-range dispersion forces. Here r²SCAN relaxes each crystal first and searches its magnetic orders. r²SCAN0 then relaxes it again on a coarser k-mesh, and its energy is corrected to the usual mesh by the change that r²SCAN shows between the two. In HSE06, where we tested it, that leaves an error of about 2 meV per atom in an insulator, and up to 20 in a metal. Where both functionals give a crystal no moments and a gap of over 0.15 eV, and r²SCAN shows that the coarser mesh displaces its structure, that is corrected in the same way."}, "notes": ["r²SCAN0 began from r²SCAN's result, and ran on a coarser k-mesh. Its energy is corrected to the usual mesh by the change that r²SCAN shows between the two, which in a metal leaves it uncertain by 5 to 20 meV per atom."], "caution": "Some of these results are doubtful; see the notes after them.", "structure": {"cell": {"a": 3.764}, "sites": [["Rh", "4a", 0, 0, 0]], "relaxed_in": "r²SCAN0", "starting_structure": "a measured one from the Crystallography Open Database", "before_relaxation": {"space_group": "Fm-3m", "cell": {"a": 3.803}, "sites": [["Rh", "4a", 0, 0, 0]]}}, "values": {"volume_Å3_per_atom": 13.34, "density_g_per_cm3": 12.81, "formation_energy_eV_per_atom": 0.0, "band_gap_eV": 0.0, "magnetic_order": "none"}, "measured": ["Measured at an unlisted temperature: a = 3.803 Å (Wyckoff, Crystal Structures, volume 1, 1963; COD 9008482). The relaxed volume is 3.0% smaller."], "notes_on_the_results": {"notes": ["Relaxed Rh: space group Fm-3m, 1 atom in the primitive cell, 13.34 Å³ per atom, 12.81 g/cm³", "Neighbours: Rh has 12 Rh at 2.66 Å [cuboctahedron].", "Formation energy: 0.000 eV per atom, from fcc Rh (space group Fm-3m).", "Magnetism: no moments. No lower state with moments came from a search in r²SCAN, or from a start with high spins in r²SCAN0.", "A second start, with a U on the open shells, didn't converge in at least one of the states that were compared. So a lower state may have been missed, which can lie 0.2 eV per atom below this one.", "r²SCAN had relaxed the crystal to 13.72 Å³ per atom.", "Band gap (r²SCAN0): none, so it is a metal."]}, "run_times": {"this_calculation": ["r²SCAN single point, 7 runs: from 1 s (1 atom, 16×16×16 k-mesh, light settings) to 8 s (2 atoms, 2,048 k-points, spin-polarised, light settings) on 4 vCPUs, summing to 23 s.", "r²SCAN relaxation, 2 runs (1 atom): 4 s (19×19×19 k-mesh, 4 steps) and 4 s (25×25×25 k-mesh, 2 steps) on 4 vCPUs (AMD EPYC).", "r²SCAN0 single point, 2 runs (1 atom, 15×15×15 k-mesh): 24 s and 49 s (spin-polarised) on 16 vCPUs (AMD EPYC).", "r²SCAN0 single point, with its SCF unconverged, 2 runs (1 atom, 15×15×15 k-mesh, spin-polarised): 6 to 15 s each on 16 vCPUs (AMD EPYC).", "r²SCAN0 relaxation (1 atom, 15×15×15 k-mesh, 5 steps): 2.4 min on 16 vCPUs (AMD EPYC).", "Together these used 66 vCPU-minutes."]}}